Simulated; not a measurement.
{"formula": "SrIn2", "space_group": "P6_3/mmc", "property": "phonon-limited electrical resistivity", "method": {"name": "Harmonic phonons and their coupling to the electrons by linear response in r²SCAN, without spin–orbit coupling, and then the Boltzmann equation, whose result our own script scales to the converged plasma energy", "program": "dft", "known_error": "In our tests it gave 0.35 to 1.6 times the measured resistivities of 37 compounds, and typically 0.85 times."}, "notes": ["The mesh of phonons stands for a supercell 15 Å wide. The electrons' smearing of 0.4 eV, with which the phonons were calculated, can hide a weak charge-density wave. For the sums over the Fermi surface, the phonons and their coupling were interpolated onto a much denser mesh.", "The resistivity that is given without an axis is the inverse of the conductivity's mean over directions, the mean free path is a mean too, and the plasma energy a root mean square.", "In our tests on 20 superconductors, λ in r²SCAN was typically 1.5 times the value inferred from experiment."], "caution": "Some of these results are doubtful; see the notes after them.", "values": {"resistivity_300K_microohm_cm": 43, "resistivity_by_axis_300K_microohm_cm": {"a": 35, "c": 79}, "resistivity_rise_300K_percent_per_K": 0.35, "resistivity_77K_microohm_cm": 8.8, "resistivity_of_8nm_wire_along_best_of_three_axes_300K_microohm_cm": null, "current_weighted_mean_free_path_300K_nm": 33, "drude_lifetime_300K_fs": 44, "electronic_thermal_conductivity_by_wiedemann_franz_300K_W_per_m_K": 17, "plasma_energy_eV": 1.6, "plasma_energy_by_axis_eV": {"a": 1.8, "c": 1.1}, "root_mean_square_fermi_speed_1e6_m_per_s": 0.55, "states_of_both_spins_at_fermi_level_per_eV_per_atom": 0.1, "electron_phonon_coupling_lambda": 0.09, "transport_electron_phonon_coupling": 0.09, "phonon_energy_below_which_half_of_the_transport_coupling_lies_meV": 11, "phonon_energy_below_which_half_of_the_resistivity_at_77K_lies_meV": 9.4}, "structure": {"cell": {"a": 5.038, "c": 8.136}, "sites": [["Sr", "2b", 0, 0, 0.25], ["In", "4f", "1/3", "2/3", 0.0471]], "relaxed_in": "r²SCAN", "starting_structure": "a calculated one from the Materials Project"}, "ground_state": {"method": "r²SCAN", "program": "dft", "energy_above_hull_meV_per_atom": 0, "magnetic_order": "none"}, "notes_on_the_results": {"notes": ["The density of states is averaged over much less than 0.1 eV, and a mean over that range differs from it.", "In μΩ cm, the resistivity is 1207 times the transport coupling, λ_tr, over the square of the plasma energy in eV, times 0.98 for how fully 300 K excites the phonons, and times 1.03 for the rest: the current favours the states that scatter least, and the bands change within kT of the Fermi level. The rise with temperature and the value at 77 K are by Ziman's formula, which at 77 K lay 10 to 80% above the full Boltzmann equation in our tests.", "A square wire 8 nm wide along a, the best of three directions at right angles, would have 128 μΩ cm, if its walls scatter every electron diffusely. That isn't converged, so it isn't among the values.", "The mean free path isn't scaled to the converged plasma energy, and its convergence with the mesh for the Fermi surface wasn't checked. With an eighth of the points on the mesh for the Fermi surface, the resistivity comes out 13% lower, and changes by up to 16% along single directions, and the wire's differs by 83%. That is usually mostly the coarser mesh's own error, and no error bar. The density of states on the mesh for the Fermi surface is 6% below the converged one, so λ is probably about as much too low. The figure that is given for the states at the Fermi level is the converged one, and not the mesh's. The phonons' own mesh wasn't refined. At q = (0.5, 0, 0) and q = (0.5, 0, 0.5) in the reciprocal axes of the cell that is given, where a distortion would double the primitive cell, the phonons are merely interpolated, so an instability there could be missed.", "The remaining notes are on the crystal's structure and ground state.", "Learned potentials relaxed some other structures of this formula and put them higher, and DFT didn't calculate them, so one may still be lower."]}, "run_times": {"this_property": ["r²SCAN single point, 2 runs (6 atoms): 6 s (75 k-points) and 11 s (600 k-points) on 4 vCPUs (AMD EPYC).", "r²SCAN relaxation (6 atoms, 320 k-points, 3 steps): 14 s on 4 vCPUs (AMD EPYC).", "r²SCAN DFPT electron–phonon coupling with its ground state, Boltzmann resistivity and Eliashberg equations (6 atoms, 144 k-points, 18-point q-mesh, 3,888-point fine k- and q-mesh): 22 min on 16 vCPUs (AMD EPYC).", "Together these used 6.0 vCPU-hours."]}}